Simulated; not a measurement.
{"formula": "KClO3", "space_group": "P2_1/m", "property": "effective masses", "method": {"name": "r²SCAN without spin–orbit coupling or phonons, as the bare bands' conductivity masses, averaged over each edge's carriers at 300 K", "program": "The DFT code and BoltzTraP2 26.3.1", "known_error": "We have no test on bands as narrow as its holes', whose masses depend strongly on the functional, and whose real carriers often hop as small polarons, while in our tests the electrons' masses of 12 semiconductors were 8% off HSE06's."}, "notes": ["A carrier's mass is the harmonic mean over directions.", "The distance to the next band is the least at one k-point, among the states within 0.1 eV of the edge.", "Coordinates of k are in the reciprocal axes of the conventional cell.", "The remaining notes are on the crystal's structure and ground state.", "The gap in r²SCAN is typically 20 to 30% too narrow, by our tests."], "structure": {"cell": {"a": 4.657, "b": 5.57, "c": 6.904, "beta": 107.95}, "sites": [["K", "2e", 0.1481, 0.25, 0.2896], ["Cl", "2e", 0.4469, 0.25, 0.8259], ["O", "2e", 0.7829, 0.25, 0.8808], ["O", "4f", 0.3385, 0.0351, 0.6949]], "relaxed_in": "r²SCAN", "starting_structure": "a measured one from the Crystallography Open Database"}, "values": {"electron_mass_mₑ": 2.2, "electron_masses_by_direction_mₑ": {"at 7° from the normal to the bc plane": 1.6, "along b": 2.0, "at 7° from c": 4.0}, "electron_density_of_states_mass_mₑ": 3.5, "effective_density_of_conduction_states_at_300_K_per_cm3": 1.7e+20, "conduction_bottom_at": "near k = (0.5, 0.28, −0.49)", "distance_to_the_next_conduction_band_eV": 0.0, "hole_mass_mₑ": 9.5, "hole_masses_by_direction_mₑ": {"at 19° from c": 7.1, "at 19° from the normal to the bc plane": 11, "along b": 12}, "hole_density_of_states_mass_mₑ": 11, "effective_density_of_valence_states_at_300_K_per_cm3": 9.5e+20, "valence_top_at": "near k = (0.5, 0.28, −0.49)", "distance_to_the_next_valence_band_eV": 0.0}, "ground_state": {"method": "r²SCAN", "program": "dft", "energy_above_hull_meV_per_atom": 105, "magnetic_order": "none"}, "run_times": {"this_property": ["r²SCAN single point with band energies, 2 runs (10 atoms, 60 k-points): 6 s (bands at 2 k-points) and 14 s (bands at 103 k-points) on 4 vCPUs (AMD EPYC).", "r²SCAN single point with band energies, 4 runs (10 atoms, 60 k-points): from 11 s (bands at 277 k-points) to 15 s (bands at 320 k-points) on 16 vCPUs (AMD EPYC), summing to 48 s.", "BoltzTraP2, band interpolation and Boltzmann transport (10 atoms, 7 bands, 603 irreducible k-points): 9 s on 4 vCPUs (AMD EPYC).", "Together these used 15 vCPU-minutes."]}}